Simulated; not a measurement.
{"formula": "NpNBr", "space_group": "P4/nmm", "property": "magnetic ground state among collinear orders", "method": {"name": "r²SCAN+rVV10", "program": "dft", "known_error": "On compounds of Ce, Yb and the actinides in our tests, it told rightly whether a magnet has a net moment or is an antiferromagnet in 29 of 41, and gave moments to 30 of 43 that have no magnetic order."}, "notes": ["The moments are spins alone, and a site's is that within a sphere whose radius is about 0.4 of its atom's shortest bond.", "The polarisation is averaged over about 0.1 eV.", "A partly filled 5f shell has several states in r²SCAN, and a calculation can end in one that is up to 0.1 eV per atom above the lowest, with another gap and another ranking of the magnetic orders.", "The moments on neptunium are the spins alone, without the orbital moment, which opposes the spin and is usually as large or larger. The real moments on neptunium, and their order, may be quite different, or they may vanish.", "r²SCAN+rVV10 can give a metal moments that are too large, or that the real one lacks, and can choose the wrong order."], "caution": "Some of these results are doubtful; see the notes after them.", "values": {"magnetic_order": "ferromagnetic", "kind_of_order_is_decided_in_this_method": false, "net_moment_μB_per_formula_unit": 3.0, "magnetisation_T": 0.58, "site_moments_μB": {"Np": 2.7, "N": -0.21}, "spin_polarisation_at_fermi_level_percent": 100, "whole_band_gap_of_the_insulating_spin_eV": 3.01, "list_of_orders": [{"order": "parallel spins", "energy_meV_per_magnetic_atom": 0}, {"order": "spins opposed in none of the Np–Np pairs at 3.55 Å, none at 3.57 Å, none at 3.90 Å and all at 6.27 Å", "energy_meV_per_magnetic_atom": 0.3}, {"order": "spins opposed in none of the Np–Np pairs at 3.55 Å, 1/3 at 3.57 Å, half at 3.90 Å and 1/4 at 6.27 Å", "energy_meV_per_magnetic_atom": 52}, {"order": "spins opposed in none of the Np–Np pairs at 3.55 Å, 2/3 at 3.57 Å, all at 3.90 Å and half at 6.27 Å", "energy_meV_per_magnetic_atom": 94}, {"order": "spins opposed in all of the Np–Np pairs at 3.55 Å, 1/3 at 3.57 Å, half at 3.90 Å and half at 6.27 Å", "energy_meV_per_magnetic_atom": 112}]}, "structure": {"origin_choice": 2, "cell": {"a": 3.902, "c": 7.894}, "sites": [["Np", "2c", 0.25, 0.25, 0.143], ["N", "2a", 0.75, 0.25, 0], ["Br", "2c", 0.25, 0.25, 0.6518]], "relaxed_in": "r²SCAN+rVV10", "starting_structure": "a calculated one, made by putting other elements into a structure from the Materials Project or the Crystallography Open Database and relaxing it with the learned potential PET-OMat"}, "ground_state": {"method": "r²SCAN+rVV10", "program": "dft", "energy_above_hull_meV_per_atom": null}, "notes_on_the_results": {"notes": ["By their coarse meshes of k-points, the list's energies can be several meV off.", "The magnetic order is undecided, since the lowest states are too close to rank with confidence. One of them has opposed spins and no net moment, and the values are for another.", "This is the lowest state found from 14 collinear starts. The list's distances and energies, per Np, are from rougher runs with fewer k-points, on the structure relaxed from parallel spins. With the full k-points, and relaxed only where that promised a gain, the best other state lies 0.4 meV per Np higher. The list leaves out further states, from +109 up.", "An order of the f orbitals strains the crystal by up to 0.3%, which is averaged out in the structure that is given.", "It is a half-metal, with its gap in the minority spin. r²SCAN puts the filled 5f levels of neptunium too high and the empty ones too low, which can close a gap, and then makes its magnetic order and spin polarisation unreliable. Such salts are usually insulators, so the real crystal may well have a gap.", "The f electrons can settle in several states here, and a plain start needn't reach the lowest. So after a first relaxation and search of the magnetic orders, the DFT code searched for it, on coarse settings and with no symmetry imposed. The r²SCAN+rVV10 structure and order were then found again, starting from that search's orbitals, which may have less symmetry than the structure that is given. A lower state may still exist, as in a larger cell. The starts and orders that this record tells of are the second search's. Each search of the orbitals was also tried with a negligible U, of 10⁻⁶ eV, which can change where it ends. The crystal isn't compared with competing phases, since their orbitals weren't searched in that way. The ground state wasn't run with spin–orbit coupling, since such a run can't be started from chosen orbitals here."]}}